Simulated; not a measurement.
{"formula": "NaFe3(CO3)4", "space_group": "R32", "property": "magnetic ground state among collinear orders", "method": {"name": "r²SCAN+U (U = 2.5 eV on Fe)", "program": "dft", "known_error": "On oxides and halides with a U in our tests, it told rightly whether a magnet has a net moment or is an antiferromagnet in 158 of 184, missed measured ordered moments by 0.3 μB on average, and gave an order to 10 of 11 that really have none. Its competing phases and elements may have used any of our builds. Put on one zero, their energies agreed within 0.13 meV per atom in nine of ten, but about one magnetic run in fifty ended in another state."}, "notes": ["The moments are spins alone, and a site's is that within a sphere whose radius is about 0.4 of its atom's shortest bond.", "A label such as O1 counts that element's sites, in the structure's order."], "caution": "Some of these results are doubtful; see the notes after them.", "structure": {"cell": {"a": 9.534, "c": 7.857}, "sites": [["Na", "3a", 0, 0, 0], ["Fe", "9d", 0.5407, 0, 0], ["C", "3b", 0, 0, 0.5], ["C", "9e", 0.4566, 0, 0.5], ["O", "9e", 0.5932, 0, 0.5], ["O", "9e", 0.8655, 0, 0.5], ["O", "18f", 0.0071, 0.206, 0.1879]], "relaxed_in": "r²SCAN+U (U = 2.5 eV on Fe)", "starting_structure": "a calculated one from the Alexandria database"}, "values": {"magnetic_order": "antiferromagnetic", "kind_of_order_is_decided_in_this_method": false, "net_moment_μB_per_formula_unit": 0.0, "site_moments_μB": {"Fe": [3.69, -3.69], "O1": [0.05, -0.05], "O2": [0.05, -0.05], "O3": [0.03, -0.03]}, "list_of_orders": [{"order": "the ground state's order (spins opposed in none of the Fe–Fe pairs at 3.34 Å, 2/3 at 4.31 Å and 2/3 at 4.81 Å)", "energy_meV_per_magnetic_atom": -3.0}, {"order": "parallel spins", "energy_meV_per_magnetic_atom": 0}, {"order": "spins opposed in 1/3 of the Fe–Fe pairs at 3.34 Å, 1/3 at 4.31 Å and 2/3 at 4.81 Å", "energy_meV_per_magnetic_atom": 1.6}, {"order": "spins opposed in 1/3 of the Fe–Fe pairs at 3.34 Å, all at 4.31 Å and 2/3 at 4.81 Å", "energy_meV_per_magnetic_atom": 1.9}, {"order": "spins opposed in all of the Fe–Fe pairs at 3.34 Å, all at 4.31 Å and none at 4.81 Å", "energy_meV_per_magnetic_atom": 13.0}]}, "ground_state": {"method": "r²SCAN+U", "program": "dft", "energy_above_hull_meV_per_atom": 29}, "notes_on_the_results": {"notes": ["By their coarse meshes of k-points, the list's energies can be several meV off.", "The magnetic order is undecided, since the lowest states are too close to rank with confidence. One of them has a net moment of 13.0 μB per formula unit, and the values are for another. Spins are parallel out to 3.34 Å, and opposed in 2/3 of the Fe–Fe pairs at 4.31 Å and in 2/3 at 4.81 Å. The spins form (110) layers 1.8 to 3.0 Å apart, two up and two down.", "This is the lowest state found from 11 collinear starts. The list's distances and energies, per Fe, are from rougher runs with fewer k-points, on the structure relaxed from parallel spins. With the full k-points, and relaxed only where that promised a gain, this state lies 3.0 meV per Fe below parallel spins. Relaxing this order promised next to no gain, so its structure is the one to which the parallel start relaxed. The list leaves out further states, from +3.8 up.", "The electrons with a U may settle in several states, and this is the lowest that a search found in this cell.", "The ground state's Fermi level lies about 0.2 eV above a gap of about 1.1 eV, with 4 electrons between them for every 40 atoms, and less than 0.1 eV below a gap of about 2.1 eV, with 2 holes between them for every 40 atoms. A functional without exact exchange, or a high symmetry, can spread out a carrier that the real crystal traps.", "The crystal comes out as a metal with its U, which suits insulators: a U favours moments, and an order of charges or orbitals that would open a gap can be missed."]}}